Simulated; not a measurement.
{"formula": "Tl2Co3ScF12", "space_group": "C2/m", "property": "plasma frequency and Fermi velocity", "method": {"name": "r²SCAN+U (U = 2.3 eV on Co)", "program": "The DFT code and BoltzTraP2 26.3.1", "known_error": "In our tests on 28 metals, its plasma frequencies missed the measured ones by 13% in the median and were mostly too high, most of all in the magnets Fe and FeSn, at 1.7 and 2.6 times the measured."}, "notes": ["BoltzTraP2 interpolated the bands from 531 irreducible k-points. The sums over the Fermi surface are at 300 K, without spin–orbit coupling. The plasma frequency is Drude's, unscreened. All electrons are taken to have one mean free path λ, which isn't calculated. Correlations that make electrons heavier are left out.", "These figures depend on the U, and this method can leave a real Mott insulator metallic.", "These are the figures of the magnetic order that is given, and can change much with that order.", "The remaining notes are on the crystal's structure and ground state.", "r²SCAN+U can choose the wrong magnetic order, or give one to a crystal that really has none.", "With a U, an order of the d orbitals can distort a crystal far more than it really does."], "caution": "Some of these results are doubtful; see the notes after them.", "structure": {"cell": {"a": 12.771, "b": 7.331, "c": 7.504, "beta": 124.54}, "sites": [["Tl", "4i", 0.3452, 0, 0.6938], ["Co", "2a", 0, 0, 0], ["Co", "4e", 0.25, 0.25, 0], ["Sc", "2c", 0, 0, 0.5], ["F", "4i", 0.0669, 0, 0.3132], ["F", "4i", 0.3142, 0, 0.0488], ["F", "8j", 0.1216, 0.1966, 0.0621], ["F", "8j", 0.1331, 0.1898, 0.6815]], "relaxed_in": "r²SCAN+U (U = 2.3 eV on Co)", "starting_structure": "a calculated one from the Alexandria database"}, "values": {"plasma_frequency_eV": 0.66, "rms_fermi_velocity_1e5_m_per_s": 0.7, "resistivity_times_mean_free_path_1e-16_ohm_m2": 88.0, "lowest_plasma_frequency_eV": 0.07, "highest_plasma_frequency_eV": 1.02, "resistivity_times_mean_free_path_along_best_axis_1e-16_ohm_m2": 40.8, "resistivity_times_mean_free_path_along_worst_axis_1e-16_ohm_m2": null, "spin_polarisation_of_current_percent": -43}, "ground_state": {"method": "r²SCAN+U", "program": "dft", "energy_above_hull_meV_per_atom": 50, "magnetic_order": "ferrimagnetic", "kind_of_order_is_decided_in_this_method": false}, "notes_on_the_results": {"notes": ["The plasma frequency is 1.02 eV along b, 0.50 along a and 0.07 normal to the ab plane, with a root mean square of 0.66.", "The resistivity times λ is 40.8 × 10⁻¹⁶ Ω m² along b, 107 along a and 5400 normal to the ab plane, with a harmonic mean of 88.0. A product of over 999 isn't given as a value, since it is only rough, and the k-mesh's noise can make it far too low.", "The mean plasma frequency is 0.35 eV for the majority spin and 0.55 eV for the minority spin, which add in squares. In these sums the two spins have 0.34 and 0.21 states per eV and atom, with root-mean-square velocities of 0.47 and 0.96 × 10⁵ m/s. With one relaxation time, the current's spin polarisation is 43%, in favour of the minority spin.", "A plasma frequency under 0.2 eV may be mostly the k-mesh's noise.", "The remaining notes are on the crystal's structure and ground state.", "The crystal's relaxation moved far from the starting structure.", "The crystal's relaxation began in space group R-3m with 18 atoms in the primitive cell, and didn't keep that symmetry.", "The magnetic order is undecided, since the lowest states are too close to rank with confidence.", "The ground state's Fermi level lies about 0.4 eV above a gap of about 0.5 eV, with 2 electrons between them for every 18 atoms, and about 0.1 eV below a gap of about 2.7 eV, with 1 hole between them for every 18 atoms.", "The crystal comes out as a metal with its U, which suits insulators: a U favours moments, and an order of charges or orbitals that would open a gap can be missed."]}, "run_times": {"this_property": ["r²SCAN+U single point with band energies, 6 runs (18 atoms, 384 k-points, spin-polarised): from 94 s (bands at 320 k-points) to 2.2 min (bands at 198 k-points) on 16 vCPUs (Intel Xeon), summing to 11 min.", "BoltzTraP2, band interpolation and Boltzmann transport, 3 runs (18 atoms, 3 bands): from 3 s (80 irreducible k-points) to 3 s (531 irreducible k-points) on 4 vCPUs (AMD EPYC), summing to 9 s.", "Together these used 2.8 vCPU-hours."]}}